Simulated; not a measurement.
{"formula": "YScCo2Al", "space_group": "Imm2", "property": "magnetic ground state among collinear orders", "method": {"name": "r²SCAN", "program": "dft", "known_error": "On metals of V to Ni other than oxides and halides in our tests, it told rightly whether a magnet has a net moment or is an antiferromagnet in 82 of 96, made strong magnets' net moments 14% too large on average, and gave moments to 13 of 22 that have no magnetic order. Its competing phases and elements may have used any of our builds. Put on one zero, their energies agreed within 0.13 meV per atom in nine of ten, but about one magnetic run in fifty ended in another state."}, "notes": ["The moments are spins alone, and a site's is that within a sphere whose radius is about 0.4 of its atom's shortest bond.", "r²SCAN puts the magnetic metals Cr, Fe and Co too low in energy beside many of their compounds, so one that has been made can seem unstable, most of all where that element is among its competing phases.", "Plain r²SCAN's moments in the antiferromagnetic metals that we tested were about right where the measured ones are large, but 1 to 2 μB too high where those are about 2 μB or less. Plain r²SCAN also gives moments, small or large, to many metals that have no magnetic order."], "caution": "Some of these results are doubtful; see the notes after them.", "values": {"magnetic_order": "antiferromagnetic", "kind_of_order_is_decided_in_this_method": true, "net_moment_μB_per_formula_unit": 0.0, "site_moments_μB": {"Co": [1.1, -1.1]}, "list_of_orders": [{"order": "the ground state's order (spins opposed in all of the Co–Co pairs at 2.97 Å, all at 4.09 Å and half at 4.53 Å)", "energy_meV_per_magnetic_atom": -8.8}, {"order": "spins opposed in none of the Co–Co pairs at 2.97 Å, none at 4.09 Å and all at 4.53 Å", "energy_meV_per_magnetic_atom": -5.8}, {"order": "spins opposed in all of the Co–Co pairs at 2.97 Å, none at 4.09 Å and half at 4.53 Å", "energy_meV_per_magnetic_atom": -4.4}, {"order": "parallel spins (0.9 μB on Co)", "energy_meV_per_magnetic_atom": 0}]}, "structure": {"cell": {"a": 4.065, "b": 5.242, "c": 8.161}, "sites": [["Y", "2a", 0, 0, 0], ["Sc", "2a", 0, 0, 0.4122], ["Co", "4d", 0, 0.2845, 0.7091], ["Al", "2b", 0, 0.5, 0.2048]], "relaxed_in": "r²SCAN", "starting_structure": "a calculated one from the Open Quantum Materials Database"}, "ground_state": {"method": "r²SCAN", "program": "dft", "energy_above_hull_meV_per_atom": 60}, "notes_on_the_results": {"notes": ["By their coarse meshes of k-points, the list's energies can be several meV off.", "Spins are parallel out to 2.26 Å, and opposed in all of the Co–Co pairs at 2.98 Å and in all at 4.06 Å. The spins form (110) layers 1.4 to 1.8 Å apart, two up and two down.", "This is the lowest state found from ten collinear starts. The list's distances and energies, per Co, are from rougher runs with fewer k-points, on the structure relaxed from parallel spins. With the two compared states relaxed and with the full k-points, this state lies 11.5 meV per Co below parallel spins. The list leaves out further states, from +15.0 up."]}}